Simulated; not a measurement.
{"formula": "RbP3O8", "space_group": "P-3", "property": "orbital make-up of the electronic states", "method": {"name": "r²SCAN, with Löwdin's projections of the states", "program": "our DFT code", "known_error": "In our tests on 61 crystals, our DFT code and VASP agreed within 0.05 eV on a centre and 1 point on a share nine times in ten, but another choice of orbitals often changes a share by 10 to 60% of itself, and typically moves a centre by 0.1 eV, or by 0.3 for an early metal's d and 0.7 for a metal's p."}, "notes": ["Our DFT code projects the states on free atoms' orbitals, made orthogonal by Löwdin's method, and our own script averages over energy, so counts and shares are approximate.", "A shell's centre is the mean energy of the middle 80% of its filled states, over all its element's atoms, and its marks are the means around their 10% and 90% points. Its count includes its share of the bonds, so a formally empty shell has one too.", "What a shell has below the lowest energy that is counted, as in the 2s bands of N, O and F, is left out, so its count can be short.", "Energies are from the valence-band top, and states are counted down to −12 eV, or −17 for Rb 4p. A shell may have gaps between its marks, so its centre is a mean and needn't be a level. Weight in a distant band can pull a mark far out, and the centre too.", "The shares of the highest filled and the lowest empty state are means over any states that are degenerate with them. Those within 0.3 eV can differ, since a flatter band nearby can outweigh that state.", "These states are calculated without spin–orbit coupling, which would split Rb 4p.", "The remaining notes are on the crystal's structure and ground state.", "The gap in r²SCAN is typically 20 to 30% too narrow, by our tests."], "caution": "Some of these results are doubtful; see the notes after them.", "values": {"filled_shells": {"Rb 4p": {"electrons_per_atom": 6.0, "centre_eV": -7.63, "lower_mark_eV": -7.7, "upper_mark_eV": -7.4}, "P 3p": {"electrons_per_atom": 1.1, "centre_eV": -6.79, "lower_mark_eV": -10.0, "upper_mark_eV": -2.2}, "O 2p": {"electrons_per_atom": 4.9, "centre_eV": -3.04, "lower_mark_eV": -8.1, "upper_mark_eV": -0.5}}, "shares_within_0.3_eV_of_the_valence_band_top_percent": {"O 2p": 97, "P 3p": 1, "the rest": 2}, "shares_within_0.3_eV_of_the_conduction_band_bottom_percent": {"O 2p": 12, "P 3p": 1, "the rest": 86}, "shares_of_the_highest_filled_state_percent": {"O 2p": 98, "the rest": 2}, "shares_of_the_lowest_empty_state_percent": {"O 2p": 9, "the rest": 90}}, "structure": {"cell": {"a": 4.534, "c": 8.762}, "sites": [["Rb", "1a", 0, 0, 0], ["P", "1b", 0, 0, 0.5], ["P", "2d", "1/3", "2/3", 0.3222], ["O", "2d", "1/3", "2/3", 0.1536], ["O", "6g", 0.0449, 0.3216, 0.3866]], "relaxed_in": "r²SCAN", "starting_structure": "a calculated one from the Open Quantum Materials Database"}, "ground_state": {"method": "r²SCAN", "program": "our DFT code", "energy_above_hull_meV_per_atom": 0, "magnetic_order": "none"}, "notes_on_the_results": {"notes": ["The highest energy at which Rb 4p holds most of the states is −7.47 eV, with no empty range between that and the next filled states.", "The rest of the states lies in shells that aren't named, such as most elements' outer s, or in no orbital, as between the atoms. At the conduction-band bottom it is so large that the named shells are a poor description. Most metals' empty p shells aren't projected on, so their neighbours' counts and shares take in part of that weight."]}, "run_times": {"this_property": ["Our DFT code, r²SCAN single point with density of states (12 atoms, 147 k-points, 1,372-point k-mesh for the density of states): 11 s on 16 vCPUs (Intel Xeon)."]}}